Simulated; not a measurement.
{"formula": "Au2Al2SeS3", "space_group": "C2", "property": "relaxed structure and formation energy", "method": {"name": "r²SCAN", "program": "our DFT code", "known_error": "On compounds other than oxides and halides in our tests, it missed measured formation enthalpies by 0.06 eV per atom and volumes by 1.6% on average. Its competing phases and elements may have used any of our builds. Put on one zero, their energies agreed within 0.13 meV per atom in nine of ten, but about one magnetic run in fifty ended in another state."}, "notes": ["The values with spin–orbit coupling rest on a further run, with no atom moved. All the others leave it out. In our tests on six compounds, our DFT code and VASP differed by 0.01 eV per atom on average in the coupling's effect on the formation energy.", "The hull is built from a list of measured and predicted phases of these elements, in the same method. Most of those were relaxed by a learned potential and then loosely by DFT, which in a few left the potential's cell as it was.", "In our tests the cohesive energies of 22 transition metals missed by 0.4 eV per atom on average, and a compound carries its elements' errors in proportion.", "A label such as S1 counts that element's sites, in the structure's order.", "The formation energy is relative to fcc Au, fcc Al, trigonal Se and orthorhombic S₈.", "Our list of phases has no other structure of this formula, so none was compared.", "The gap in r²SCAN is typically 20 to 30% too narrow, by our tests.", "With spin–orbit coupling a gap in r²SCAN is usually too narrow, so it needn't be nearer the real one than the gap without."], "caution": "Some of these results are doubtful; see the notes after them.", "values": {"formation_energy_eV_per_atom": -0.698, "energy_above_hull_meV_per_atom": 116, "cohesive_energy_eV_per_atom": 3.88, "band_gap_eV": 2.24, "gap_is_direct": false, "least_direct_gap_eV": 2.64, "density_g_per_cm3": 5.91, "volume_Å3_per_atom": 21.88, "magnetic_order": "none", "formation_energy_with_spin_orbit_eV_per_atom": -0.686, "band_gap_with_spin_orbit_eV": 2.1, "least_direct_gap_with_spin_orbit_eV": 2.48, "dimensions_of_bonding": 3, "is_polar": true, "nearest_neighbours_Å": {"Al–S": 2.28, "Au–S": 2.34, "Al–Se": 2.36}, "neighbours": {"Au": "3 S (1 at 2.34, 1 at 2.38 and 1 at 3.05 Å, the nearest two 149° apart), 1 Au at 2.91 Å, 1 Al at 3.07 Å and 1 Se at 3.14 Å [AuS₃Se, with angles of 71 to 149°; 1 more S at 3.59 Å]", "Al": "3 S (1 at 2.28, 1 at 2.30 and 1 at 2.33 Å) and 1 Se at 2.36 Å [AlS₃Se tetrahedron, angles 102 to 114°]", "Se": "2 Al at 2.36 Å (108° apart) and 2 Au at 3.14 Å", "S1": "2 Al at 2.33 Å and 2 Au at 2.38 Å", "S2": "2 Al at 2.28 and 2.30 Å and 2 Au at 2.34 and 3.05 Å"}, "shortest_distances_of_other_pairs_Å": {"Al–Al": 3.8}, "lowest_mixture_of_other_formulas": [{"formula": "AuAlS2", "space_group": "R-3m", "share_of_atoms": 0.75, "formation_energy_eV_per_atom": -0.858, "structure_is_from": "OQMD"}, {"formula": "AuAlSe2", "space_group": "Ibam", "share_of_atoms": 0.25, "formation_energy_eV_per_atom": -0.682, "structure_is_by_analogy": true}], "energy_above_that_mixture_meV_per_atom": 116}, "structure": {"cell": {"a": 11.872, "b": 5.815, "c": 5.837, "beta": 119.7}, "sites": [["Au", "4c", 0.1319, 0, 0.7208], ["Al", "4c", 0.1319, 0.4959, 0.3624], ["Se", "2a", 0, 0.2568, 0], ["S", "2b", 0, 0.6758, 0.5], ["S", "4c", 0.2709, 0.2901, 0.7336]], "relaxed_in": "r²SCAN", "before_relaxation": {"source": "a calculated one from the Open Quantum Materials Database", "space_group": "C2", "cell": {"a": 12.168, "b": 5.702, "c": 5.742, "beta": 117.35}, "sites": [["Au", "4c", 0.1319, 0, 0.8693], ["Al", "4c", 0.1279, 0.5238, 0.3836], ["Se", "2a", 0, 0.296, 0], ["S", "2b", 0, 0.7318, 0.5], ["S", "4c", 0.2496, 0.2706, 0.7102]]}}, "notes_on_the_results": {"notes": ["DFT reaches this structure both by itself and after a learned potential has taken the relaxation's first steps. No distortion of lower symmetry was looked for, except any that an order of spins or orbitals brings, so the crystal may be unstable against one.", "The crystal's relaxation moved far from the starting structure.", "Through its 1 Se and 3 S, Au shares corners with 4 Au (Au–S/Se–Au 75 to 123°) and 8 Al. Through its 1 Se and 3 S, Al shares corners with 8 Au and 4 Al (Al–S/Se–Al 108 to 127°).", "No moments survive from a start with parallel spins.", "The band gap is indirect, from the zone-boundary point k = (1, 0, 0) to a point near k = (0, 0.08, 0). The least direct gap lies at a point near k = (0, 0.06, 0). Here k is in the reciprocal axes of the conventional cell."]}, "run_times": {"relaxation_and_ground_state": ["The learned potential PET-MAD, first guess at the structure, which DFT may not use (8 atoms): 14 s on 4 vCPUs (Intel Xeon).", "Our DFT code, r²SCAN single point, 4 runs (8 atoms): from 9 s (32 k-points) to 31 s (245 k-points) on 4 vCPUs (Intel Xeon), summing to 76 s.", "Our DFT code, r²SCAN relaxation, 2 runs (8 atoms): 27 s (32 k-points, 12 steps) and 42 s (60 k-points, 13 steps) on 4 vCPUs (Intel Xeon).", "Our DFT code, r²SCAN single point with band energies, 3 runs (8 atoms, 60 k-points): from 16 s (bands at 10 k-points) to 35 s (bands at 87 k-points) on 4 vCPUs (Intel Xeon), summing to 69 s.", "Our DFT code, r²SCAN+SOC single point with band energies (8 atoms, 32 k-points, bands at 13 k-points): 30 s on 4 vCPUs (Intel Xeon).", "Our DFT code, r²SCAN+SOC single point with band energies (8 atoms, 32 k-points, with a search for the band edges over many further k-points): 17 s on 16 vCPUs (AMD EPYC).", "Together these used 22 vCPU-minutes."]}}